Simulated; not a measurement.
{"formula": "YVO4", "space_group": "I4_1/a", "property": "Bader charges", "method": {"name": "r²SCAN, with Bader's analysis of the density", "program": "our DFT code", "known_error": "In our tests on over 100 crystals, our DFT code's and VASP's mean charges of an element differed by 0.01 e in the median, and by about 0.3 e at most, in perchlorates, where our DFT code's match a calculation with all the electrons."}, "notes": ["A Bader charge is not an oxidation state: in a salt it's usually smaller, and in an alloy it also counts how the atoms share the space.", "Our own script averages the atoms' charges, and gives any maximum of the density on a bond between two like atoms of a non-metal or metalloid to those atoms.", "The remaining notes are on the crystal's structure and ground state.", "A real form can lie above another if it is made at high pressure or temperature. DFT can also misrank two forms, as r²SCAN puts rutile above anatase, and hcp Co above bcc.", "In our tests on thirteen oxides of pentavalent V, the gap in r²SCAN was from 13% narrower than the measured one to 30% wider, and more often wider."], "structure": {"origin_choice": 2, "cell": {"a": 5.027, "c": 11.205}, "sites": [["Y", "4a", 0, 0.25, 0.125], ["V", "4b", 0, 0.25, 0.625], ["O", "16f", 0.1447, 0.0034, 0.2946]], "relaxed_in": "r²SCAN", "starting_structure": "a calculated one from the Materials Project"}, "values": {"mean_charges_e": {"Y": 2.32, "V": 2.31, "O": -1.16}, "mean_basin_volumes_Å3": {"Y": 12.0, "V": 6.9, "O": 13.0}}, "ground_state": {"method": "r²SCAN", "program": "our DFT code", "energy_above_hull_meV_per_atom": 23, "magnetic_order": "none"}, "notes_on_the_results": {"notes": ["The remaining notes are on the crystal's structure and ground state.", "The crystal lies 23 meV per atom above another structure of this formula, a measured one (COD 9009764) in space group I4_1/amd."]}, "run_times": {"this_property": ["Our DFT code, r²SCAN single point with Bader charges (12 atoms, 256 k-points): 16 s on 4 vCPUs (AMD EPYC)."]}}